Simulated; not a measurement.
{"formula": "Pd3Cu2Au2", "space_group": "C2/m", "property": "Mössbauer parameters", "of": {"nucleus": "197Au"}, "method": {"name": "r²SCAN", "program": "dft", "known_error": "Those of linear gold(I) were 11 to 38% too small, and those of square-planar gold(III) up to 1.9 mm/s off, most of all where the measured one is near zero."}, "notes": ["Spin–orbit coupling is left out, which can move the gradients at and beside Au. In our tests it moved some heavy elements' by next to nothing, and Bi's in Bi₂Se₃ by over half."], "structure": {"cell": {"a": 8.806, "b": 3.957, "c": 5.942, "beta": 95.39}, "sites": [["Pd", "2a", 0, 0, 0], ["Pd", "4i", 0.2895, 0, 0.8418], ["Cu", "4i", 0.1375, 0, 0.4261], ["Au", "4i", 0.4181, 0, 0.2937]], "relaxed_in": "r²SCAN", "starting_structure": "a calculated one from the Alexandria database"}, "values": {"sites": {"Au": {"isomer_shift_mm_per_s": null, "quadrupole_splitting_mm_per_s": -0.26, "Vzz_1e21_V_per_m2": -2.46, "asymmetry": 0.29, "Vzz_axis": "at 61° to its shortest bond (to Cu)"}}}, "ground_state": {"method": "r²SCAN", "program": "dft", "energy_above_hull_meV_per_atom": 20, "magnetic_order": "none"}, "notes_on_the_results": {"notes": ["The parameters are for atoms at rest. Velocities are for the γ ray of 77.3 keV. The splitting has the sign of eQVzz, for the ground level's tabulated quadrupole moment Q of +547 mb (Stone, IAEA, INDC(NDS)-0833, 2021).", "At Au the isomer shift comes out as +1.52 mm/s.", "By Löwdin's projections in the DFT code, Au's d orbitals hold 9.74 electrons, and dxy + dx²−y² − (dxz + dyz)/2 − dz² is +0.01, with z along the axis of Vzz. These counts move charge from anions to cations, so they compare only between sites with like neighbours, and to about 0.03 electron. A positive imbalance makes Vzz more positive, but uneven p orbitals, which aren't counted, often outweigh it.", "The isomer shift is against a source in Pt, from the density at the nucleus by a straight line that is fitted to the measured shifts of 12 sites. It misses those by nearly a fifth of their range, so the shift isn't given as a value."]}, "run_times": {"this_property": ["r²SCAN single point with electric field gradients (7 atoms, 4,200 k-points): 56 s on 16 vCPUs (Intel Xeon).", "r²SCAN single point with electric field gradients on a coarser k-mesh as a check (7 atoms, 1,944 k-points): 3.0 min on 4 vCPUs (Intel Xeon).", "r²SCAN single point (7 atoms, 972 k-points): 15 s on 16 vCPUs (AMD EPYC).", "Together these used 31 vCPU-minutes."]}}